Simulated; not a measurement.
{"formula": "Zr2C", "space_group": "P-3m1", "property": "orbital make-up of the electronic states", "method": {"name": "r²SCAN, with Löwdin's projections of the states", "program": "our DFT code", "known_error": "In our tests on 61 crystals, our DFT code and VASP agreed within 0.05 eV on a centre and 1 point on a share nine times in ten, but another choice of orbitals often changes a share by 10 to 60% of itself, and typically moves a centre by 0.1 eV, or by 0.3 for an early metal's d and 0.7 for a metal's p."}, "notes": ["Our DFT code projects the states on free atoms' orbitals, made orthogonal by Löwdin's method, and our own script averages over energy, so counts and shares are approximate.", "A shell's centre is the mean energy of the middle 80% of its filled states, over all its element's atoms, and its marks are the means around their 10% and 90% points. Its count includes its share of the bonds, so a formally empty shell has one too.", "Energies are from the Fermi level, and states are counted down to −17 eV. A shell may have gaps between its marks, so its centre is a mean and needn't be a level. Weight in a distant band can pull a mark far out, and the centre too.", "Densities of states are of both spins, and are converged to about 5%, except beside narrow peaks and in dips. Those at the Fermi level are averaged over about 0.1 eV, so beside a steep edge they take in its tail.", "The rest of the states lies in shells that aren't named, such as most elements' outer s, or in no orbital, as between the atoms. Most metals' empty p shells aren't projected on, so their neighbours' counts and shares take in part of that weight."], "caution": "The crystal's structure or ground state is in some doubt; see the notes after the results.", "structure": {"cell": {"a": 3.324, "c": 5.458}, "sites": [["Zr", "2d", "1/3", "2/3", 0.2324], ["C", "1a", 0, 0, 0]], "relaxed_in": "r²SCAN", "starting_structure": "a calculated one, made by putting other elements into a structure from the Materials Project or the Crystallography Open Database and relaxing it with the learned potential PET-OMat"}, "values": {"filled_shells": {"Zr 4d": {"electrons_per_atom": 2.9, "centre_eV": -2.29, "lower_mark_eV": null, "upper_mark_eV": -0.6}, "C 2p": {"electrons_per_atom": 3.3, "centre_eV": -3.36, "lower_mark_eV": -4.6, "upper_mark_eV": -2.1}}, "states_at_the_fermi_level_per_eV_per_atom": 0.5, "mean_states_per_eV_per_atom_in_ranges_from_the_fermi_level": {"−1.5 to 0 eV": 0.66, "−0.3 to 0 eV": 0.36, "0 to 0.3 eV": 1.01, "0 to 1.5 eV": 0.59}, "shares_at_the_fermi_level_percent": {"Zr 4d": 85, "C 2p": 5, "the rest": 10}, "states_at_the_fermi_level_per_eV_per_atom_of_its_element": {"Zr 4d": 0.63, "C 2p": 0.079}}, "ground_state": {"method": "r²SCAN", "program": "our DFT code", "energy_above_hull_meV_per_atom": 45, "magnetic_order": "antiferromagnetic"}, "notes_on_the_results": {"notes": ["Part of Zr 4d lies far down, among the s bands, which pull its lower mark down to −6.6 eV, so that isn't given as a value.", "Within 1.5 eV of the Fermi level the density of states, per eV and atom and averaged over about 0.1 eV, is highest (1.44) at +0.30 eV. It stays above half of that from +0.08 to +0.47 eV. Within 1.5 eV of the Fermi level it is lowest (0.22) at +0.85 eV.", "The remaining notes are on the crystal's structure and ground state.", "The crystal lies 45 meV per atom above another structure of this formula, one built by analogy with a form of Ti₂C, in space group Fd-3m.", "Only some starts reach its moments, and DFT often gives such a metal moments that the real one lacks, so this one's may not be real."]}, "run_times": {"this_property": ["Our DFT code, r²SCAN single point with density of states, 2 runs (3 atoms, 1,008 k-points, 6,348-point k-mesh for the density of states, spin-polarised): 60 to 80 s each on 4 vCPUs (AMD EPYC)."]}}